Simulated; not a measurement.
{"formula": "In", "space_group": "I4/mmm", "property": "sound speeds, the Debye temperature, and rough estimates of the thermal conductivity", "method": {"name": "Christoffel's equation for sound, starting from the crystal as relaxed in RPBE", "program": "dft", "run_in": "RPBE", "by_quantity": ["Debye temperature, longitudinal speed of sound, transverse speed of sound: RPBE, from the elastic constants"], "in_general": "The elastic constants, from strained cells in the ground state's own method, give the speeds and the Debye temperature. Cahill's model gives the conductivity of a glass, and Slack's formula a rough one for the crystal, with no scattering calculated and the anharmonicity guessed from Poisson's ratio. In our test on 51 measured crystals, with r²SCAN's elastic constants, Slack's was typically off by a factor of 2.6, either way. The ground state's own program gives the stresses. Our own scripts fit the elastic constants to them, and apply the published formulas."}, "structure": {"cell": {"a": 3.386, "c": 5.022}, "sites": [["In", "2a", 0, 0, 0]], "relaxed_in": "RPBE", "starting_structure": "a measured one from the Crystallography Open Database"}, "values": {"longitudinal_sound_speed_of_a_polycrystal_in_km/s": 2.34, "shear_sound_speed_of_a_polycrystal_in_km/s": 0.78, "Debye_mean_of_the_sound_speeds_in_km/s": 0.88, "highest_sound_speed_in_any_direction_in_km/s": 2.44, "lowest_sound_speed_in_any_direction_in_km/s": 0.57, "acoustic_impedance_of_a_polycrystal_in_MRayl": 15.5, "Debye_temperature_from_the_elastic_constants_in_K": 86, "least_lattice_thermal_conductivity_at_300_K_by_Cahill's_model_in_W/(m_K)": 0.23, "lattice_thermal_conductivity_at_300_K_by_Slack's_formula_in_W/(m_K)": null}, "notes_on_the_results": {"notes": ["Sound, from the elastic constants by the DFT code's RPBE: in a polycrystal 2.34 km/s lengthwise and 0.78 in shear, from a bulk modulus of 30.7 GPa, a shear modulus of 4.1 GPa and a density of 6.62 g/cm³. Its acoustic impedance is 15.5 MRayl.", "The three waves' speeds in km/s are 2.44, 0.86 and 0.64 along a; 2.26, 0.86 and 0.86 along c. Over all directions they range from 0.57 to 2.44.", "Debye temperature: 86 K, from a mean speed of 0.88 km/s, which is over the single crystal's directions and weights the slowest waves most.", "Cahill's model gives 0.23 W/(m K) at 300 K for the conductivity that its lattice would have as a glass, which is roughly the least that it could have.", "In RPBE it is a metal, whose electrons carry and scatter heat, so Slack's estimate is left out."]}, "run_times": {"this_calculation": ["RPBE relaxation in a fixed cell for the elastic constants, 2 runs (1 atom, 24×24×24 k-mesh, 1 step): 4 to 5 s each on 16 vCPUs (Intel Xeon).", "RPBE relaxation in a fixed cell for the elastic constants, 2 runs (1 atom, 24×24×24 k-mesh, 1 step): 11 s each on 4 vCPUs (Intel Xeon).", "Together these used 3.9 vCPU-minutes."]}}